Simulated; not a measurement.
{"formula": "SrTiO3", "space_group": "R-3c", "property": "point defect", "of": {"defect": "Sr vacancy"}, "method": {"name": "HSE06 supercell at one k-point, with the atoms held where r²SCAN left them after a search in PBEsol, and corrected for its size", "program": "VASP 6.6.1, with our DFT code for the band gap and the permittivities, and pydefect 0.10.1 for the correction", "known_error": "This sort of defect wasn't checked systematically, but donors' levels deeper than 0.1 eV were 0.3 eV from measured ones on average, and anion vacancies' 0.5 eV."}, "notes": ["Charges from +2 to −2 were calculated, in a supercell of 60 atoms whose images lie 9.6 Å apart. There, at one mean-value k-point, away from Γ, VASP relaxed 36 defect structures with PBEsol, and then, with r²SCAN, the best at each charge that the defect held. A relaxation stops, often at its first step in the second functional, once it is predicted to gain under 4 meV more in the first or 8 meV in the second, and that gain is counted. One that runs out of steps may have up to 50 meV left. The size correction (after Kumagai and Oba) uses a static permittivity taken as over 200. In our DFT code's perturbation theory with r²SCAN a polar vibration is imaginary, at 92i cm⁻¹, so the crystal has no static permittivity of its own, and that vibration is taken as real and very soft.", "At a charge of 0 or above, the vacancy's holes can bond the anions around it in many ways. So further starting structures brought those anions together, or moved one towards the empty site. The most promising new structures, if any, were also relaxed in r²SCAN, and count where it finds them clearly lower. A still lower one isn't ruled out.", "Only the nearest neighbours are listed, so longer bonds may be left out.", "In such a compound of Ti, HSE06's gap may be too wide as well as too narrow, and the levels' depths err with it.", "The remaining notes are on the crystal's structure and ground state.", "The gap in r²SCAN is typically 20 to 30% too narrow, by our tests."], "caution": "Some of these results are doubtful; see the notes after them.", "values": {"host_band_gap_eV": 3.4, "stable_charges": [2, -2], "transition_levels": [{"charges": "+2/-2", "above_valence_band_eV": 0.66, "below_conduction_band_eV": 2.75}]}, "structure": {"cell": {"a": 5.526, "c": 13.518}, "sites": [["Sr", "6a", 0, 0, 0.25], ["Ti", "6b", 0, 0, 0], ["O", "18e", 0.4815, 0, 0.25]], "relaxed_in": "r²SCAN", "starting_structure": "a calculated one from the Open Quantum Materials Database"}, "ground_state": {"method": "r²SCAN", "program": "our DFT code", "energy_above_hull_meV_per_atom": 0, "magnetic_order": "none"}, "notes_on_the_results": {"notes": ["By its imaginary polar vibration the perfect crystal would distort at 0 K, and these numbers are for the undistorted form.", "VASP then ran HSE06 on five of the defect's structures and on the perfect cell, with the atoms held. Those are the states that were stable in r²SCAN or might become so, and the hybrid hasn't tested any other charge. The valence-band top is the perfect cell's highest level, moved by r²SCAN's step from its k-point to the true top, and the gap of 3.4 eV is HSE06's by our DFT code.", "As the Fermi level rises through the gap, the defect's charge goes from +2 to −2. (+2/−2) lies 0.66 eV above the valence-band top and 2.75 eV below the conduction-band bottom. It takes more than one electron at once (negative U), and there the charge +1 lies 0.14 eV higher, 0 lies 0.27 eV higher and −1 lies 0.44 eV higher.", "Counting from the valence-band top, the study from r²SCAN's energies, in the same gap, has (+2/−2) at 0.52 eV.", "At a charge of −2, its 12 nearest O (at first 2.66 to 2.87 Å away) move about 0.1 Å outwards. At a charge of +2, one O atom nearby moves 1.9 Å towards the site, and then has 2 O at 1.48 Å.", "At a charge of +1, HSE06 leaves a force of 1.5 eV/Å, net of any in the perfect cell, on an atom of a localised state that misses being stable by 0.14 eV, so that state might gain up to some tenths of an eV by relaxing."]}, "run_times": {"this_property": ["Our DFT code, r²SCAN single point, 2 runs (10 atoms): 6 s (4×4×4 k-mesh) and 6 s (7×7×7 k-mesh) on 4 vCPUs (AMD EPYC).", "Our DFT code, HSE06 single point (10 atoms, 4×4×4 k-mesh): 10 s on 16 vCPUs (AMD EPYC).", "Our DFT code, r²SCAN single point with band energies (10 atoms, 243 k-points, bands at 4 k-points): 7 s on 4 vCPUs (AMD EPYC).", "Our DFT code, r²SCAN DFPT Γ-point phonons, permittivity and Born charges with their ground state (10 atoms, 5×5×5 k-mesh, further k-points of its own for the field's response): 19 s on 16 vCPUs (AMD EPYC).", "pydefect, finite-size charge corrections, 46 runs: 2 to 5 s each on 4 vCPUs, summing to 2.2 min.", "Its runs, timed or not, include those on the perfect crystal, and the semilocal search for the defect's structures."]}}